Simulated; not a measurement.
{"formula": "Sc6ZnBi2", "space_group": "P-62m", "property": "Bader charges", "method": {"name": "r²SCAN, with Bader's analysis of the density", "program": "our DFT code", "known_error": "In our tests on over 100 crystals, our DFT code's and VASP's mean charges of an element differed by 0.01 e in the median, and by about 0.3 e at most, in perchlorates, where our DFT code's match a calculation with all the electrons."}, "notes": ["A Bader charge is not an oxidation state: in a salt it's usually smaller, and in an alloy it also counts how the atoms share the space.", "Our own script averages the atoms' charges, and gives any maximum of the density on a bond between two like atoms of a non-metal or metalloid to those atoms.", "Electrons between the atoms, as in an electride, count as an atom's unless the density has a maximum there.", "The values leave out spin–orbit coupling.", "The remaining notes are on the crystal's structure and ground state.", "r²SCAN can give a metal moments that are too large, or that the real one lacks, and can choose the wrong order."], "values": {"mean_charges_e": {"Sc": 1.21, "Zn": -2.88, "Bi": -2.18}, "mean_basin_volumes_Å3": {"Sc": 15.3, "Zn": 36.0, "Bi": 43.1}}, "structure": {"cell": {"a": 7.714, "c": 4.153}, "sites": [["Sc", "3f", 0.3992, 0, 0], ["Sc", "3g", 0.7646, 0, 0.5], ["Zn", "1a", 0, 0, 0], ["Bi", "2d", "1/3", "2/3", 0.5]], "relaxed_in": "r²SCAN", "starting_structure": "a calculated one from the Alexandria database"}, "ground_state": {"method": "r²SCAN", "program": "our DFT code", "energy_above_hull_meV_per_atom": 13, "magnetic_order": "ferromagnetic"}, "run_times": {"this_property": ["Our DFT code, r²SCAN single point with Bader charges (9 atoms, 588 k-points, spin-polarised): 3.2 min on 4 vCPUs (AMD EPYC)."]}}